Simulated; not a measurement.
{"material": "amorphous SiO₂/largely crystalline HfO₂ with an oxide layer of 50% Dy and 50% Ga", "family": "dipole layers between amorphous silica and largely crystalline hafnia", "design": {"dopant": "Ga", "codopant": "Dy", "share": 50}, "added_cations_1e14_per_cm2": {"Dy": 3.63, "Ga": 3.63}, "method": "Learned potentials made this structure. NEP89 quenched the two films, and PET-MAD relaxed them, and then, with every mass set to 25 u, melted the middle of the stack at 5000 K, held it at 3200 K for 4.5 ps, cooled it to 1400 K in 9 ps and then to 100 K, and relaxed it. r²SCAN in our DFT code at 500 eV (PAW, Γ point, dipole correction) then relaxed it for up to 12 steps, towards 0.12 eV/Å. Atoms tagged 0 stayed where the potentials put them, and those tagged 2 moved as one body. The undoped stacks' and crystalline oxides' values were calculated beforehand in our DFT code, with the same PAW files. A threshold shift is the vacuum step of a blank, which is the same stack with a layer of HfO₂, less this stack's. The learned potential is poor for open 4f shells, so it melted Y in place of Dy, and only the DFT relaxation tells the two apart. There Dy is trivalent, with its 4f electrons held in the core, so their levels are left out of the gap.", "check_against_measurements": "This method missed its check: for six elements, differences between mean shifts were 0.32 V off, where 0.25 was allowed and predicting no change gives 0.44. That supports a large change's direction, and not its size. The other quantities are unchecked. Measured with Dy alone, in other stacks: about −0.25 V from a 1 nm cap, of which an unknown share reached the interface (Van Elshocht et al., Journal of Vacuum Science and Technology B 27, 209, 2009). No measured shift was compared for Ga.", "limits": "There is no silicon channel, gate metal or fixed charge, and the layer was put at the interface by hand. The potentials have no explicit long-range electrostatics. PET-MAD's energies favour large dipoles more than r²SCAN's do, so it probably exaggerates differences between layers. The slab's free faces can set its gap. The melt's height is fixed by an assumed volume for each oxide, which the added thickness mostly repeats.", "note": "This is one small glass. Its step scatters from glass to glass by 0.6 to 1.2 V, depending on the layer, so only the mean of many is a prediction. A state's shares are as our DFT code divides it among the atoms, and another division would give other shares.", "caution": "Some of these results are doubtful; see the notes after them.", "zero_of_the_shifts": "The blank only adds HfO₂ to HfO₂, which should shift nothing, yet its vacuum step lies 0.26 ± 0.05 V from that of the stack with no layer, for an unknown cause. So the zero of these shifts is unsure by about that much, and those from the blank were mostly more negative than the measured ones. This layer's mean shift is negative from the blank and positive from the stack with no layer, so the calculation doesn't show which way it moves a threshold.", "threshold_shift_of_all_cells_V": {"mean": -0.204, "standard_error": 0.069, "cells": 127, "mean_from_the_stack_with_no_layer": 0.061}, "r2SCAN": {"vacuum_step_hafnia_less_silica_eV": -2.035, "slab_gap_eV": 4.334, "highest_filled_state_shares": {"O": 0.94, "Si": 0.01, "Hf": 0.01, "Ga": 0.02, "Dy": 0.03}, "lowest_empty_state_shares": {"O": 0.4, "Si": 0.0, "Hf": 0.59, "Ga": 0.01, "Dy": 0.0}, "threshold_shift_V": 0.355, "largest_force_left_eV_per_angstrom": 0.097, "dopants": {"Dy": {"effective_coordination_number": 5.18, "oxygen_bond_angstrom": 2.258, "share_of_its_oxygens_on_Si": 0.28, "share_of_its_oxygens_on_Hf": 0.61}, "Ga": {"effective_coordination_number": 3.9, "oxygen_bond_angstrom": 1.84, "share_of_its_oxygens_on_Si": 0.25, "share_of_its_oxygens_on_Hf": 0.42}}, "Si_O_Si_bridges": 44, "oxygens_on_one_Si": 8, "O_O_bonds": 0}, "structure_from_the_learned_potentials": {"cell_angstrom": [10.5, 10.5, 29.0], "elements": "O O Si O O Si O Si Si O O O Si O O O O O O O O O O Si O O O O O Si Si O Si Si O O O O Si O O O O Si Si O Si Si Si O O Si Si O Si O O O Si O O O Si O Si O O Si O O O Si O O Hf O O O Hf O Hf O O O O O O Hf O O Hf O O O O O Hf O Hf O Hf O Hf O Hf Hf O Hf Hf Hf O Hf O O Hf O O Hf O Hf O Hf O O O O O O O O Hf Hf O Hf O O O O Hf O Hf O O O O Ga Ga O Dy Dy O O O O O Dy O O Dy Ga Ga O O O", "tags": "10111001000001111011110001100110010111100010001010000010110100100001101012122121121112211211112112221122221222212121212211221221111211122221121211111111111111111111", "positions_angstrom": [[6.495, 6.931, 11.038], [4.267, 9.809, 8.777], [3.788, 0.943, 11.581], [9.495, 1.038, 16.133], [10.109, 2.267, 13.644], [1.011, 0.326, 6.73], [6.202, 9.382, 6.857], [6.659, 0.019, 11.887], [4.406, 6.244, 7.198], [1.91, 1.123, 5.628], [3.037, 5.492, 7.589], [6.726, 3.792, 5.169], [10.164, 8.204, 6.617], [0.949, 6.211, 10.12], [10.053, 10.103, 13.956], [2.276, 9.013, 10.376], [8.638, 3.356, 11.51], [7.624, 4.59, 7.587], [1.511, 8.095, 12.825], [5.131, 0.085, 11.309], [4.062, 2.491, 12.065], [2.922, 1.022, 10.196], [8.337, 10.475, 7.847], [10.288, 6.881, 9.158], [7.386, 8.302, 8.896], [1.722, 3.87, 9.252], [7.549, 9.263, 11.318], [5.408, 3.419, 7.451], [9.9, 5.67, 8.152], [2.691, 8.771, 11.96], [5.379, 6.886, 12.216], [10.489, 1.35, 7.435], [3.357, 1.663, 6.155], [1.48, 4.728, 10.589], [8.288, 2.269, 6.515], [0.633, 3.82, 11.634], [2.921, 4.845, 11.308], [2.974, 7.934, 19.884], [7.657, 7.919, 10.428], [9.252, 4.658, 5.665], [2.946, 2.609, 7.436], [0.332, 9.541, 6.004], [3.988, 7.733, 11.926], [2.288, 4.052, 7.764], [7.985, 3.82, 6.197], [8.599, 2.178, 9.151], [7.73, 2.645, 10.421], [4.647, 9.438, 7.236], [2.777, 10.155, 9.321], [0.233, 6.815, 5.982], [1.908, 10.267, 7.954], [6.268, 4.406, 8.44], [8.918, 1.454, 7.754], [4.84, 5.424, 5.833], [10.335, 1.0, 14.718], [10.433, 8.205, 8.231], [2.977, 10.335, 12.538], [6.574, 3.694, 9.866], [7.622, 9.087, 7.51], [9.122, 7.206, 10.302], [4.16, 0.255, 6.383], [5.475, 5.844, 8.407], [9.835, 3.511, 12.568], [4.175, 7.852, 6.989], [10.364, 5.351, 6.62], [8.543, 8.26, 6.458], [1.026, 4.237, 6.763], [3.79, 4.086, 12.44], [4.984, 5.28, 12.588], [4.233, 2.712, 5.239], [7.222, 1.355, 11.189], [5.255, 3.833, 5.854], [4.394, 0.551, 16.176], [6.726, 0.828, 23.771], [6.825, 2.597, 19.77], [6.729, 4.328, 23.781], [1.475, 0.826, 23.771], [8.12, 1.086, 19.346], [2.77, 9.569, 23.402], [0.08, 4.356, 16.043], [7.194, 6.048, 19.801], [9.496, 2.576, 22.012], [5.65, 0.777, 20.148], [0.201, 2.478, 18.188], [5.824, 5.964, 18.383], [9.167, 7.828, 23.823], [6.774, 6.075, 21.819], [4.342, 4.326, 18.381], [5.573, 4.29, 20.199], [6.771, 9.578, 21.814], [1.861, 6.11, 19.706], [0.413, 0.799, 20.142], [3.298, 6.136, 18.2], [5.68, 7.862, 20.092], [6.775, 2.585, 21.817], [0.435, 9.564, 18.214], [2.68, 9.983, 15.831], [1.523, 6.072, 21.819], [2.773, 2.572, 23.405], [6.727, 7.829, 23.772], [7.025, 9.633, 19.671], [8.055, 4.158, 19.518], [8.022, 9.575, 23.398], [4.243, 9.571, 22.012], [0.109, 0.826, 22.298], [8.023, 2.574, 23.402], [5.657, 9.624, 18.168], [8.023, 6.075, 23.404], [2.771, 6.07, 23.407], [0.108, 7.825, 22.298], [3.916, 7.822, 23.829], [4.471, 0.818, 18.183], [3.921, 4.32, 23.831], [5.572, 2.553, 18.19], [5.357, 7.822, 22.301], [0.444, 7.824, 20.212], [4.245, 6.073, 22.018], [9.705, 0.683, 18.112], [1.474, 7.822, 23.774], [0.112, 4.326, 22.302], [2.282, 5.75, 15.687], [1.821, 9.64, 19.683], [9.167, 0.823, 23.822], [9.494, 9.576, 22.006], [8.463, 6.372, 18.218], [3.915, 0.817, 23.825], [1.525, 2.582, 21.818], [2.916, 0.903, 19.53], [0.408, 4.453, 20.032], [2.896, 4.292, 19.877], [4.497, 7.798, 18.422], [5.362, 4.325, 22.305], [3.744, 8.701, 14.848], [1.641, 2.627, 19.603], [6.611, 10.453, 13.479], [4.247, 2.575, 22.018], [1.521, 9.573, 21.815], [9.17, 4.323, 23.825], [5.356, 0.823, 22.299], [0.562, 6.46, 18.026], [9.585, 7.938, 18.707], [1.478, 4.325, 23.78], [8.192, 7.915, 20.174], [9.495, 6.075, 22.015], [8.395, 9.452, 18.104], [0.972, 6.788, 16.234], [0.293, 8.467, 14.127], [3.106, 9.444, 17.811], [4.131, 6.221, 14.818], [5.797, 9.266, 15.031], [5.537, 7.409, 16.382], [9.448, 4.85, 13.329], [9.962, 7.019, 15.08], [2.926, 2.886, 17.734], [4.861, 4.724, 16.325], [9.678, 4.493, 18.037], [5.882, 7.398, 13.666], [1.446, 1.123, 15.23], [2.05, 3.48, 15.701], [9.304, 5.261, 15.022], [6.419, 5.755, 16.598], [3.198, 4.082, 13.928], [1.23, 8.583, 15.793], [7.903, 4.883, 16.126]]}, "structure_after_r2SCAN": {"cell_angstrom": [10.5, 10.5, 29.0], "elements": "O O Si O O Si O Si Si O O O Si O O O O O O O O O O Si O O O O O Si Si O Si Si O O O O Si O O O O Si Si O Si Si Si O O Si Si O Si O O O Si O O O Si O Si O O Si O O O Si O O Hf O O O Hf O Hf O O O O O O Hf O O Hf O O O O O Hf O Hf O Hf O Hf O Hf Hf O Hf Hf Hf O Hf O O Hf O O Hf O Hf O Hf O O O O O O O O Hf Hf O Hf O O O O Hf O Hf O O O O Ga Ga O Dy Dy O O O O O Dy O O Dy Ga Ga O O O", "tags": "10111001000001111011110001100110010111100010001010000010110100100001101012122121121112211211112112221122221222212121212211221221111211122221121211111111111111111111", "positions_angstrom": [[6.647, 7.256, 11.139], [4.267, 9.809, 8.777], [4.052, 1.308, 11.4], [9.553, 1.744, 15.937], [10.13, 2.838, 13.493], [1.011, 0.326, 6.73], [6.202, 9.382, 6.857], [6.923, 0.36, 11.791], [4.406, 6.244, 7.198], [1.91, 1.123, 5.628], [3.037, 5.492, 7.589], [6.726, 3.792, 5.169], [10.164, 8.204, 6.617], [1.09, 6.397, 9.998], [10.093, 10.695, 13.775], [2.336, 9.296, 10.446], [9.024, 3.822, 11.055], [7.624, 4.59, 7.587], [1.683, 8.58, 12.893], [5.479, 0.617, 11.052], [4.218, 2.844, 11.976], [3.118, 1.252, 10.052], [8.337, 10.475, 7.847], [10.288, 6.881, 9.158], [7.386, 8.302, 8.896], [1.755, 3.947, 9.291], [7.78, 9.617, 11.126], [5.408, 3.419, 7.451], [9.9, 5.67, 8.152], [2.878, 9.151, 11.982], [5.546, 7.222, 12.293], [10.489, 1.35, 7.435], [3.357, 1.663, 6.155], [1.671, 4.976, 10.532], [8.288, 2.269, 6.515], [0.856, 4.395, 11.802], [3.168, 5.132, 11.116], [3.124, 8.695, 19.73], [7.8, 8.146, 10.424], [9.252, 4.658, 5.665], [2.946, 2.609, 7.436], [0.332, 9.541, 6.004], [4.12, 8.049, 12.026], [2.288, 4.052, 7.764], [7.985, 3.82, 6.197], [8.599, 2.178, 9.151], [7.919, 2.883, 10.404], [4.647, 9.438, 7.236], [2.83, 10.324, 9.295], [0.233, 6.815, 5.982], [1.908, 10.267, 7.954], [6.268, 4.406, 8.44], [8.918, 1.454, 7.754], [4.84, 5.424, 5.833], [10.374, 1.591, 14.534], [10.433, 8.205, 8.231], [3.345, 10.699, 12.421], [6.612, 3.75, 9.882], [7.622, 9.087, 7.51], [9.203, 7.312, 10.335], [4.16, 0.255, 6.383], [5.475, 5.844, 8.407], [9.889, 4.045, 12.395], [4.175, 7.852, 6.989], [10.364, 5.351, 6.62], [8.543, 8.26, 6.458], [1.026, 4.237, 6.763], [3.931, 4.441, 12.367], [5.106, 5.632, 12.6], [4.233, 2.712, 5.239], [7.653, 1.78, 11.531], [5.255, 3.833, 5.854], [4.369, 1.206, 15.943], [6.895, 1.653, 23.531], [6.955, 3.421, 19.533], [6.898, 5.152, 23.541], [1.644, 1.651, 23.532], [8.27, 1.924, 19.115], [2.94, 10.393, 23.163], [0.072, 5.052, 15.775], [7.36, 6.908, 19.557], [9.665, 3.4, 21.772], [5.8, 1.605, 19.911], [0.416, 3.286, 17.875], [5.973, 6.705, 18.181], [9.337, 8.652, 23.584], [6.943, 6.899, 21.579], [4.482, 5.102, 18.142], [5.668, 5.048, 19.966], [6.94, 10.402, 21.574], [1.994, 6.893, 19.465], [0.554, 1.628, 19.902], [3.442, 6.932, 17.997], [5.865, 8.674, 19.854], [6.944, 3.409, 21.577], [0.618, 10.414, 17.965], [2.654, 10.552, 15.739], [1.692, 6.897, 21.579], [2.942, 3.396, 23.165], [6.896, 8.654, 23.533], [7.169, 10.479, 19.408], [8.18, 4.997, 19.315], [8.192, 10.399, 23.158], [4.412, 10.395, 21.772], [0.278, 1.65, 22.058], [8.192, 3.398, 23.162], [5.799, 10.453, 17.901], [8.192, 6.899, 23.164], [2.941, 6.894, 23.167], [0.277, 8.649, 22.058], [4.085, 8.646, 23.59], [4.565, 1.668, 17.916], [4.09, 5.145, 23.591], [5.737, 3.34, 17.923], [5.526, 8.647, 22.062], [0.595, 8.65, 19.955], [4.414, 6.897, 21.779], [9.858, 1.5, 17.907], [1.644, 8.646, 23.534], [0.281, 5.15, 22.062], [2.312, 6.237, 15.617], [1.985, 10.406, 19.468], [9.337, 1.647, 23.583], [9.664, 10.401, 21.766], [8.603, 7.213, 17.977], [4.085, 1.641, 23.585], [1.694, 3.406, 21.578], [3.07, 1.67, 19.328], [0.537, 5.228, 19.813], [3.014, 5.068, 19.605], [4.636, 8.577, 18.234], [5.531, 5.149, 22.066], [3.725, 9.256, 14.792], [1.791, 3.403, 19.368], [6.74, 10.655, 13.349], [4.417, 3.399, 21.778], [1.69, 10.397, 21.576], [9.34, 5.148, 23.585], [5.526, 1.647, 22.06], [0.664, 7.175, 17.817], [9.745, 8.763, 18.446], [1.648, 5.149, 23.54], [8.371, 8.767, 19.924], [9.665, 6.899, 21.775], [8.557, 10.285, 17.874], [0.954, 7.3, 15.967], [0.314, 9.067, 13.978], [3.226, 10.144, 17.669], [4.066, 6.835, 14.654], [5.758, 9.943, 15.031], [5.571, 8.172, 16.303], [9.13, 5.271, 13.081], [9.993, 7.564, 14.761], [3.124, 3.546, 17.521], [4.972, 5.484, 16.118], [9.77, 5.283, 17.823], [6.004, 7.761, 13.744], [1.479, 1.678, 15.044], [2.008, 4.011, 15.548], [9.248, 5.837, 14.735], [6.494, 6.549, 16.346], [3.211, 4.503, 13.8], [1.187, 9.144, 15.684], [7.973, 5.626, 16.01]]}, "notes_on_the_results": {"known_limit": "Where our DFT code holds a lanthanide's 4f shell in the core, it uses pslibrary's PAW files with an added f projector. That projector was set by agreement with VASP, so a repeat in VASP isn't wholly independent. "}, "run_times": ["melt and quench of 2 cells with the learned potential PET-MAD, 64 runs (164 atoms): 2,379 to 7,115 s each on 4 vCPUs (AMD EPYC, Intel Xeon).", "r²SCAN relaxation in our DFT code, 128 runs (164 atoms): 133 to 1,207 s each on 16 vCPUs (AMD EPYC, Intel Xeon).", "HSE06 single point in our DFT code, 4 runs (164 atoms): 446 to 975 s each on 16 vCPUs (AMD EPYC, Intel Xeon)."]}